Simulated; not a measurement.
{"formula": "CsNaN4", "space_group": "I4_1/amd", "property": "optical response and colour of a metal", "method": {"name": "r²SCAN", "program": "dft", "known_error": "In our tests on 21 metals, its reflectance near 633 nm missed the measured one by 4 percentage points in the median, but by 19 to 28 in copper, TiN and AuAl₂, and in an earlier test by 38 in VN."}, "notes": ["The spectrum is that of independent particles, without local fields or spin–orbit coupling. The free electrons' damping isn't calculated, but taken as 0.1 eV. The transitions between bands are smeared by 0.1 eV, and their lifetimes, which would smooth peaks and dips, are left out.", "A reflectance is a flat surface's at normal incidence, and the colour is that of its mirror reflection in daylight. They and ε are means over polarisations. The film is free-standing and has that mean ε, and the sunlight is AM1.5G. The sphere is far smaller than the wavelength, and a value for a range is a mean over photon energy. The dip is the lowest clear local minimum from 390 to 750 nm, and its place is only rough.", "These are the figures of the magnetic order that is given, and can change much with that order. The plasma energy and colour can be far off if the moments are false.", "The lowest plasmon is taken as the first energy at which ε₁ rises through zero with an ε₂ under 2, or under 5 if that zero is sharp. The strongest peak of energy loss can lie far higher.", "The remaining notes are on the crystal's structure and ground state.", "r²SCAN can give a metal moments that are too large, or that the real one lacks, and can choose the wrong order."], "structure": {"origin_choice": 2, "cell": {"a": 6.166, "c": 12.078}, "sites": [["Cs", "4a", 0, 0.75, 0.125], ["Na", "4b", 0, 0.25, 0.375], ["N", "16h", 0, 0.1552, 0.6075]], "relaxed_in": "r²SCAN", "starting_structure": "a calculated one from the Alexandria database"}, "values": {"unscreened_plasma_energy_of_free_electrons_eV": 1.93, "least_unscreened_plasma_energy_over_polarisations_eV": 1.02, "polarisation_of_plasmon_and_onset": "across c", "lowest_plasmon_eV": 2.28, "interband_onset_eV": null, "width_of_clear_window_above_plasmon_eV": 5.13, "reflectance_percent": {"450 nm": 1, "550 nm": 43, "633 nm": 57, "650 nm": 58}, "permittivity_at_633_nm": {"ε1": -0.39, "ε2": 0.12}, "dip_in_reflectance": {"wavelength_nm": 460, "reflectance_percent": 1}, "interband_ε2": {"0.5 eV": 23, "0.75 eV": 13, "1 eV": 4.1, "1.25 eV": 1.3, "1.5 eV": 0.29, "2 eV": 0.06, "3 eV": 0.04, "5 eV": 0.21}, "plasmonic_quality_−ε1/ε2_at_633_nm": 3.2, "colour_CIELAB": {"L*": 66, "a*": 21, "b*": 90, "C*": 93}, "sunlight_absorbed_by_an_opaque_piece_percent": 46, "daylight_through_a_10_nm_film_percent": 99, "width_of_hyperbolic_range_eV": 0.55, "absorption_of_a_small_sphere_in_water_um2_per_um3": {"400 to 700 nm": 1.7, "700 to 1350 nm": 50}, "mean_interband_ε2_from_800_to_2500_nm": 7.3}, "ground_state": {"method": "r²SCAN", "program": "dft", "energy_above_hull_meV_per_atom": 42, "magnetic_order": "ferromagnetic", "kind_of_order_is_decided_in_this_method": false}, "notes_on_the_results": {"notes": ["The free electrons' plasma energy is 1.93 eV (2.3 across c and 1.0 along c). The plasmon is given for light polarised across c, where the crystal conducts best. With the transitions between bands, the lowest plasmon lies at 2.28 eV, where that polarisation's ε₁ rises through zero and ε₂, with the free electrons' part, is 0.06. By axis, the lowest plasmons are: 2.28 eV across c and 1.68 eV (a zero at 0.50 eV is too damped) along c.", "Up to 8 eV, the mean ε₂ of the transitions between bands has a local peak of 1.4 at 3.6 eV. For light polarised across c, the ε₂ of the transitions between bands is already over 1 at 0.3 eV, the lowest energy that is looked at, so no onset is given. But it falls under 1 higher up. Counting only energies below 5 eV, it stays there longest from 1.22 eV, and that stretch ends at 7.40 eV. It stays under 1 from the plasmon up to 7.40 eV, which is a clear window of 5.13 eV.", "At 633 nm, by axis, ε is −1.0 + 0.17i across c and 0.89 + 0.03i along c. Depending on the polarisation, it reflects 85% across c and 0% along c, a contrast of 85 points.", "Between 0.5 and 5 eV, a small sphere of it in water absorbs with its most prominent peak at 1.54 eV, where its cross-section for each volume is 258 μm² per μm³ and ε is −3.5 + 0.42i for the polarisation that absorbs most. The sphere's plasmon needs ε₁ near −3.5 and a small ε₂.", "From 1.70 eV to 2.25 eV the crystal is hyperbolic: ε₁ is negative for one polarisation and positive for another, and in both larger in size than ε₂. The loss matters least at 1.76 eV, where ε is −2.0 + 0.26i across c and 0.32 + 0.04i along c. Its lower end is set by the positive ε₁, and just beyond it ε is 0.04 + 0.06i along c. Its upper end is set by the negative ε₁, and just beyond it ε is −0.04 + 0.06i across c."]}, "run_times": {"this_property": ["r²SCAN single point with independent-particle optics (12 atoms, 392 k-points, 196-point k-mesh for the optics, 107 bands, k·p interpolation between the k-points, spin-polarised): 27 s on 16 vCPUs (Intel Xeon)."]}}